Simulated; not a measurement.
{"series": "The resistivity of Be in place of an atom in conductors for wiring", "what_changes": "the conductor, and the site in a compound", "about": "These values are gathered from the members' own records, and the series may have further members that aren't given here. A pair of members is compared in the methods that have both. The methods disagree on it if two put it in opposite orders, each by more than any stated margin, and it's otherwise too close to tell if one is within that margin. Signs are counted likewise. A percentage is null where the mean size is within the margin. Agreement between methods doesn't show that they're right.", "quantities": [{"quantity": "the added resistivity in the dilute limit, in µΩ·cm per at.%, as a mean over directions", "methods_and_checks": ["The cold residual resistivity of a lone relaxed defect, by plane-wave PAW DFT, with no spin–orbit coupling. This method passed its lab check on elemental metals. The main method differed from the measured residual resistivities of 67 solutes and vacancies, in 12 elemental metals, by 30% on average, where our limit for passing is 35%. The 6 vacancies were off by a factor of 1.6 on average (5 too high), and the 12 solutes in cobalt by a factor of 1.6 on average (11 too low). The worst was a magnetic solute, too low by a factor of 4.9 in r²SCAN, but within a quarter in three other functionals. The main method differed from 6 less certain values, among them Ru's only two, by a factor of 2.3 on average. We found no measurement for Rh, Ir or a compound."], "members": [{"member": "Cu: Be on the Cu site", "r²SCAN": 0.568, "PBEsol": 0.563, "RPBE": 0.577, "LAK": 0.621}, {"member": "Ir: Be on the Ir site", "note": "Spin–orbit coupling, which these values lack, raises the small cell's by 16%.", "r²SCAN": 4.01, "PBEsol": 3.97, "RPBE": 4.01, "LAK": 4.12}, {"member": "Mo: Be on the Mo site", "note": "Its r²SCAN energy of formation is about 0.3 eV lower than in the small cell, and so may not have converged.", "r²SCAN": 5.45, "PBEsol": 5.09, "RPBE": 5.29, "LAK": 6.08}, {"member": "Rh: Be on the Rh site", "r²SCAN": 3.24, "PBEsol": 3.28, "RPBE": 3.28, "LAK": 3.21}, {"member": "Ru: Be on the Ru site", "r²SCAN": 6.78, "PBEsol": 6.85, "RPBE": 6.86, "LAK": 6.82}, {"member": "Ta: Be on the Ta site", "r²SCAN": 5.15, "PBEsol": 4.83, "RPBE": 5.13, "LAK": 5.85}, {"member": "Al: Be on the Al site", "r²SCAN": 0.174, "PBEsol": 0.17, "RPBE": 0.161, "LAK": 0.177}, {"member": "Co: Be on the Co site"}, {"member": "Nb: Be on the Nb site", "r²SCAN": 4.54, "PBEsol": 4.36, "RPBE": 4.53, "LAK": 4.9}, {"member": "W: Be on the W site", "note": "Spin–orbit coupling, which these values lack, raises the small cell's by 38%.", "r²SCAN": 8.92, "PBEsol": 7.25, "RPBE": 8.21, "LAK": 14.6}]}]}